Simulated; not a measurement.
{"formula": "AgGaSe2", "space_group": "I-42d", "property": "quasiparticle band gap", "method": {"name": "G₀W₀ from r²SCAN with the DFT code's correction for the incomplete basis, without phonons or spin–orbit coupling, but for the values that name the coupling", "program": "The DFT code, with the basis correction from", "known_error": "In our tests on 29 compounds of Ag, G₀W₀ from r²SCAN with the basis correction and the self-energy's diagonal alone missed 16 measured band gaps by 0.2 eV on average (by 7% in the median) and by 0.4 at worst, and was too wide in 4 and too narrow in 12. It lay from 0.27 eV below to 0.70 eV above the 13 measured optical gaps, which excitons can lower, and differed from them by 9% in the median. Spin–orbit coupling was included in those tests."}, "notes": ["For the gap with spin–orbit coupling, each band edge is moved as the coupling moves it in r²SCAN."], "values": {"band_gap_eV": 1.66, "gap_type": "direct", "valence_top_at": "Γ", "conduction_bottom_at": "Γ", "least_direct_gap_eV": 1.66, "numerical_error_eV": 0.26, "quasiparticle_weight_at_valence_top": 0.76, "quasiparticle_weight_at_conduction_bottom": 0.79, "gap_between_the_same_states_in_r²SCAN_eV": 0.84, "gap_between_the_same_states_with_bare_exchange_eV": 7.1, "band_gap_with_spin_orbit_eV": 1.63, "least_direct_gap_with_spin_orbit_eV": 1.63}, "measured": ["The measured band gap is 1.83 eV, at 10 K, by photoluminescence of free excitons, on a polycrystal, taken here to be of the form with space group I-42d (Nagaoka et al., Memoirs of the Faculty of Engineering, University of Miyazaki, 2010).", "A measured gap includes the effects of vibrations and of spin–orbit coupling, which usually narrow it, and an optical one is lower again by the exciton's binding. Where the gap is indirect, a value that isn't said to be direct or indirect may be the lowest direct gap.", "Measured: band gap 1.8 eV.", "Measured: band gap 1.8 eV (chalcopyrite, 298 K).", "Measured: band gap 1.83 eV (chalcopyrite, 300 K).", "Measured: band gap 1.7 eV (optical absorption edge).", "Measured: band gap 1.8 eV (powder, optical band gap)."], "structure": {"cell": {"a": 6.016, "c": 10.995}, "sites": [["Ag", "4a", 0, 0, 0], ["Ga", "4b", 0, 0, 0.5], ["Se", "8d", 0.2823, 0.25, 0.125]], "relaxed_in": "r²SCAN", "starting_structure": "a measured one from the Crystallography Open Database"}, "ground_state": {"method": "r²SCAN", "program": "dft", "energy_above_hull_meV_per_atom": 0, "band_gap_eV": 0.84, "magnetic_order": "none"}, "notes_on_the_results": {"notes": ["On 64 k-points, with the screening and the empty bands cut off at 100 eV, G₀W₀'s gap is an unconverged 1.37 eV between the final edge states. Extrapolating the mesh, from 32 and 64 points, changes that by +0.06 eV. The DFT code's own correction for the incomplete basis, taken from two further runs on that finer mesh, one without it and one with it and with the program's own choice of bands and screening cutoff, changes it by +0.23 eV. The numerical error is about ±0.26 eV, mostly from the basis. The basis's share of that error isn't measured for this crystal, but is taken as 40% of the correction, and at least 0.25 eV.", "The compact d levels of Ag converge very slowly with the basis in GW, so where they form a band edge, the gap rests on the DFT code's correction for that basis, and may be off by a few tenths of an eV.", "As is usual, this G₀W₀ takes only the self-energy's diagonal, and linearises the quasiparticle equation. The weights Z are from the runs without the basis correction.", "The DFT code gives the quasiparticle levels and their correction for the basis, and our own scripts extrapolate them in k-points and interpolate them onto a denser mesh of k-points."]}, "run_times": {"this_property": ["G₀W₀@r²SCAN quasiparticle energies with their ground state (8 atoms, 32 k-points, 516 bands, 100 eV screening cutoff): 5.0 min on 4 vCPUs (Intel Xeon).", "G₀W₀@r²SCAN quasiparticle energies with their ground state (8 atoms, 4×4×4 k-mesh, 516 bands, 100 eV screening cutoff): 12 min on 16 vCPUs (Intel Xeon).", "r²SCAN single point with band energies, 2 runs (8 atoms, 5×5×5 k-mesh): 15 s (bands at 1 k-point) and 19 s (bands at 10 k-points) on 4 vCPUs (Intel Xeon).", "G₀W₀@r²SCAN quasiparticle energies without the basis correction, with their ground state (8 atoms, 4×4×4 k-mesh, 516 bands, 100 eV screening cutoff): 62 s on 4 vCPUs (Intel Xeon).", "G₀W₀@r²SCAN quasiparticle energies with the basis correction, with their ground state (8 atoms, 4×4×4 k-mesh, 332 bands, 100 eV screening cutoff): 54 s on 4 vCPUs (Intel Xeon).", "r²SCAN+SOC single point with band energies (8 atoms, 75 k-points, with a search for the band edges): 2.8 min on 16 vCPUs (Intel Xeon).", "Together these used 4.4 vCPU-hours."]}}